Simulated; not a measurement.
{"formula": "Ta2NiRh5", "space_group": "Pbam", "property": "orbital make-up of the electronic states", "method": {"name": "r²SCAN, with Löwdin's projections of the states", "program": "our DFT code", "known_error": "In our tests on 61 crystals, our DFT code and VASP agreed within 0.05 eV on a centre and 1 point on a share nine times in ten, but another choice of orbitals often changes a share by 10 to 60% of itself, and typically moves a centre by 0.1 eV, or by 0.3 for an early metal's d and 0.7 for a metal's p."}, "notes": ["Our DFT code projects the states on free atoms' orbitals, made orthogonal by Löwdin's method, and our own script averages over energy, so counts and shares are approximate.", "A shell's centre is the mean energy of the middle 80% of its filled states, over all its element's atoms, and its marks are the means around their 10% and 90% points. Its count includes its share of the bonds, so a formally empty shell has one too.", "Energies are from the Fermi level, and states are counted down to −12 eV, or −17 for Ta 5d. A shell may have gaps between its marks, so its centre is a mean and needn't be a level. Weight in a distant band can pull a mark far out, and the centre too.", "Densities of states are of both spins, and are converged to about 5%, except beside narrow peaks and in dips. Those at the Fermi level are averaged over about 0.1 eV, so beside a steep edge they take in its tail.", "The rest of the states lies in shells that aren't named, such as most elements' outer s, or in no orbital, as between the atoms. Most metals' empty p shells aren't projected on, so their neighbours' counts and shares take in part of that weight.", "These states are calculated without spin–orbit coupling, which would split Ta 5d."], "caution": "The crystal's structure or ground state is in some doubt; see the notes after the results.", "values": {"filled_shells": {"Ta 5d": {"electrons_per_atom": 3.8, "centre_eV": -3.44, "lower_mark_eV": -5.6, "upper_mark_eV": -1.0}, "Ni 3d": {"electrons_per_atom": 8.8, "centre_eV": -2.0, "lower_mark_eV": -3.9, "upper_mark_eV": -0.8}, "Rh 4d": {"electrons_per_atom": 8.2, "centre_eV": -3.13, "lower_mark_eV": -5.3, "upper_mark_eV": -1.0}}, "states_at_the_fermi_level_per_eV_per_atom": 0.64, "mean_states_per_eV_per_atom_in_ranges_from_the_fermi_level": {"−1.5 to 0 eV": 1.05, "−0.3 to 0 eV": 0.6, "0 to 0.3 eV": 0.66, "0 to 1.5 eV": 0.5}, "shares_at_the_fermi_level_percent": {"Rh 4d": 69, "Ni 3d": 19, "Ta 5d": 6, "the rest": 6}, "states_at_the_fermi_level_per_eV_per_atom_of_its_element": {"Ta 5d": 0.16, "Ni 3d": 0.95, "Rh 4d": 0.7}}, "structure": {"cell": {"a": 5.411, "b": 10.797, "c": 3.853}, "sites": [["Ta", "4g", 0.2454, 0.3758, 0], ["Ni", "2b", 0, 0, 0.5], ["Rh", "2d", 0, 0.5, 0.5], ["Rh", "4g", 0.2371, 0.1214, 0], ["Rh", "4h", 0.0127, 0.7515, 0.5]], "relaxed_in": "r²SCAN", "starting_structure": "a calculated one from the Alexandria database"}, "ground_state": {"method": "r²SCAN", "program": "our DFT code", "energy_above_hull_meV_per_atom": 6, "magnetic_order": "ferromagnetic", "kind_of_order_is_decided_in_this_method": false}, "notes_on_the_results": {"notes": ["Within 1.5 eV of the Fermi level the density of states, per eV and atom and averaged over about 0.1 eV, is highest (1.80) at the lower end of that range. Within 1.5 eV of the Fermi level it is lowest (0.099) at +0.85 eV.", "The remaining notes are on the crystal's structure and ground state.", "The magnetic order is undecided, since the lowest states are too close to rank with confidence. DFT often gives a metal weak moments that the real one lacks, so this one's may not be real."]}, "run_times": {"this_property": ["Our DFT code, r²SCAN single point with density of states, 3 runs (16 atoms, 1,224-point k-mesh for the density of states, spin-polarised): from 3.2 min (252 k-points) to 8.7 min (700 k-points) on 16 vCPUs, summing to 19 min."]}}